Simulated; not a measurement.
{"formula": "Cr(NH3)4(OH)Cl2·2H2O", "space_group": "P-1", "property": "effective masses", "method": {"name": "r²SCAN+U+rVV10 without spin–orbit coupling or phonons, as the bare bands' conductivity masses, averaged over each edge's carriers at 300 K", "program": "The DFT code and BoltzTraP2 26.3.1"}, "notes": ["A carrier's mass is the harmonic mean over directions.", "The distance to the next band is the least at one k-point, among the states within 0.1 eV of the edge.", "A density-of-states mass is that of one band with both spins which would hold as many carriers.", "The moments are held in their order, which a real crystal may have lost at 300 K. Another order, even of nearly the same energy, can halve or double a heavy mass.", "Values are capped at 50 mₑ. A heavier mass is only rough, and the interpolation's noise can make it far too light.", "These masses can depend strongly on the U, and with the same U two codes differed by a quarter in one of our tests. Real carriers in such a crystal may hop as small polarons, which are left out.", "Coordinates of k are in the reciprocal axes of the conventional cell.", "The remaining notes are on the crystal's structure and ground state.", "In our tests on oxides, the gap in r²SCAN with a U missed measured ones by 0.5 eV on average, and was about as often too wide as too narrow.", "r²SCAN+U+rVV10 can choose the wrong magnetic order, or give one to a crystal that really has none."], "caution": "Some of these results are doubtful; see the notes after them.", "structure": {"cell": {"a": 6.538, "b": 7.72, "c": 10.106, "alpha": 91.86, "beta": 107.67, "gamma": 104.9}, "sites": [["N", "2i", 0.0573, 0.2692, 0.347], ["N", "2i", 0.0932, 0.29, 0.6806], ["N", "2i", 0.2179, -0.0006, 0.2453], ["N", "2i", 0.2789, 0.035, 0.8365], ["H", "2i", 0.0263, 0.6628, 0.3869], ["H", "2i", 0.0652, 0.681, 0.637], ["H", "2i", 0.0666, 0.3003, 0.251], ["H", "2i", 0.1029, 0.3333, 0.7796], ["H", "2i", 0.1726, 0.0456, 0.1504], ["H", "2i", 0.2068, 0.3379, 0.4187], ["H", "2i", 0.2544, 0.1, 0.9177], ["H", "2i", 0.2437, 0.3537, 0.6699], ["H", "2i", 0.2648, 0.5979, 0.9524], ["H", "2i", 0.2537, 0.8796, 0.2319], ["H", "2i", 0.2832, 0.9172, 0.5444], ["H", "2i", 0.3091, 0.9155, 0.8659], ["H", "2i", 0.311, 0.563, 0.1946], ["H", "2i", 0.3623, 0.0932, 0.3047], ["H", "2i", 0.4027, 0.6635, 0.3471], ["H", "2i", 0.4181, 0.1179, 0.8222], ["H", "2i", 0.4754, 0.6576, 0.9063], ["Cr", "2i", 0.0164, 0.0092, 0.6525], ["O", "2i", 0.2097, 0.0135, 0.5342], ["O", "2i", 0.3316, 0.6795, 0.8962], ["O", "2i", 0.3908, 0.6802, 0.2498], ["Cl", "2i", 0.1514, 0.3188, 0.0356], ["Cl", "2i", 0.3669, 0.6592, 0.5575]], "relaxed_in": "r²SCAN+U+rVV10 (U = 1 eV on Cr)", "starting_structure": "a calculated one from the Materials Project"}, "values": {"electron_mass_mₑ": 8.6, "electron_masses_by_direction_mₑ": {"at 4° from c": 4.2, "at 13° from a": 10, "at 2° from the normal to the ac plane": "over 50"}, "electron_density_of_states_mass_mₑ": 5.7, "effective_density_of_conduction_states_at_300_K_per_cm3": 3.4e+20, "conduction_bottom_at": "zone-boundary point k = (0.5, −0.5, 0)", "distance_to_the_next_conduction_band_of_its_spin_eV": 0.0, "distance_to_the_conduction_bottom_of_the_other_spin_eV": 0.41, "hole_mass_mₑ": 26, "hole_masses_by_direction_mₑ": {"at 3° from b": 10, "at 12° from a": "over 50", "normal to the ab plane": "over 50"}, "hole_density_of_states_mass_mₑ": 11, "effective_density_of_valence_states_at_300_K_per_cm3": 9e+20, "valence_top_at": "near k = (0.19, 0.01, −0.5)", "distance_to_the_next_valence_band_of_its_spin_eV": 0.0, "distance_to_the_valence_top_of_the_other_spin_eV": 0.72}, "ground_state": {"method": "r²SCAN+U+rVV10", "program": "dft", "energy_above_hull_meV_per_atom": 6, "magnetic_order": "ferromagnetic", "kind_of_order_is_decided_in_this_method": false}, "notes_on_the_results": {"notes": ["Electrons, whose edge lies at the zone-boundary point k = (0.5, −0.5, 0): 4.20 mₑ at 4° from c, 10.3 at 13° from a and 77 at 2° from the normal to the ac plane, with a harmonic mean of 8.62. Their density-of-states mass, that of one band with both spins which would hold as many carriers as all their valleys do, is 5.73 mₑ. At the edge's own wavevector, the next band of its spin lies 0.28 eV higher. Among the states within 0.1 eV of the edge, that vertical distance falls to zero. The other spin's edge lies about 0.41 eV higher.", "Holes, whose edge lies at a point near k = (0.19, 0.01, −0.5): 10.2 mₑ at 3° from b, 64 at 12° from a and 540 normal to the ab plane, with a harmonic mean of 26.0. Their density-of-states mass, that of one band with both spins which would hold as many carriers as all their valleys do, is 10.9 mₑ. At the edge's own wavevector, the next band of its spin lies 0.08 eV lower. Among the states within 0.1 eV of the edge, that vertical distance falls to zero. The other spin's edge lies about 0.72 eV lower.", "HSE06 puts the valence top at Γ, so the holes' masses may differ from these.", "The remaining notes are on the crystal's structure and ground state.", "The magnetic order is undecided, since the lowest states are too close to rank with confidence."], "on_the_method": {"known_error": "We have no test on magnets or on crystals of molecules or on bands as narrow as its electrons' and holes', whose masses depend strongly on the functional and the U, and whose real carriers often hop as small polarons."}}, "run_times": {"this_property": ["r²SCAN+U+rVV10 single point with band energies, 6 runs (54 atoms, 96 k-points, spin-polarised): from 35 s (bands at 1 k-point) to 98 s (bands at 320 k-points) on 16 vCPUs (AMD EPYC), summing to 6.7 min.", "BoltzTraP2, band interpolation and Boltzmann transport (54 atoms, 10 bands, 353 irreducible k-points): 7 s on 4 vCPUs (AMD EPYC).", "Together these used 1.8 vCPU-hours."]}}